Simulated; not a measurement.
{"step": "PH3* → PH2* + H*", "face": "Ir(111)", "about": "Part of a network of reactions for the thermal atomic layer deposition of Ir on itself. The slab was cut from the crystal at rev-vdW-DF2's lattice (a = 3.859 Å), and is 11.1 Å thick, with its lowest 67% of atoms held. In rev-vdW-DF2's tests of this slab with Cl, CO and an adatom, a finer k-mesh than the energies' moved an energy of adsorption by up to 0.02 eV (1.0%), a wider cell (where the site was the same) by 0.05 eV (2.3%), and more held layers by 0.06 eV (2.9%), where the percentages are of those energies' mean size.", "method": "Plane-wave PAW DFT in our DFT code. rev-vdW-DF2 made the structures and vibrations, from starts that learned potentials proposed, and r²SCAN+rVV10, optB88-vdW and RPBE are single points on those structures. optB88-vdW is close kin to rev-vdW-DF2, so their agreement shows little, and RPBE has no dispersion, so it binds large fragments too weakly. A star marks what is adsorbed. Each fragment is alone in its cell on a clean face, where a film that grows is crowded and rough. Energies are electronic, with no zero-point energy unless they say so. The slab is Ir96, with its lowest 64 atoms held, in a cell of 1.03 nm² by 27.5 Å, with a dipole correction. Its k-mesh is 2×2 shifted for structures and 3×3 shifted for energies, which are extrapolated from a Gaussian smearing of 0.2 eV. Each energy had a search for lower electronic states. rev-vdW-DF2's also tested for a magnet, and the other methods have spin only where it found one. Wavenumbers are with the slab held still, so by the reduced mass the stretch of a bond to one of its atoms is too low, by up to about half where that atom is much the lighter. Reactants and products are each at their lowest found, and apart, from runs that aren't among those timed here. Free molecules and solids were relaxed in rev-vdW-DF2 too, in cells and meshes of their own, and each method has one cutoff for them and the slab. Atoms count as bonded within 1.22 times the sum of their covalent radii plus 0.1 Å, and hollows of different stacking aren't told apart.", "search": "The learned potential PET-MAD began 18 scans and 40 guesses with the bonds half made, and refined the lowest, which it also tried at 24 other places. Another learned potential climbed from 32 copies of the lowest tops. DFT tried 1 of the lowest paths, and a lower one may exist. Moves between sites and conformers are taken to be faster than the step. One calculator jumped between all these structures, which is the likely cause of any warning on its trajectory's energy.", "known_errors": ["Against 15 barriers of small molecules on Ru, Rh, Ir and NiAl, derived from measurements (three are those of functionals that match molecular beams, one of them RPBE), the mean absolute error was 0.41 eV (46% of the mean size) in rev-vdW-DF2, 0.50 (55%) in r²SCAN+rVV10, 0.35 (39%) in optB88-vdW and 0.16 (18%) in RPBE. On average rev-vdW-DF2 put the 7 from the gas 0.56 eV (77%) too low, the 5 splittings on the surface 0.29 eV (31%) too low and the 3 recombinations 0.28 eV (22%) too high. In rev-vdW-DF2, 29 differences between them of over 0.2 eV (0.87 on average) were 58% off, and 86% had the right sign. So rev-vdW-DF2 missed our pass mark (0.2 eV and 25%, with differences under 50% off and 85% right in sign). RPBE met it. Trends between faces are barely tested. No measured case had a halogen, a precursor or a large ligand, or was on Mo or a silicide.", "A random 162 steps were searched again on PET-MAD alone, about three times as hard and from another seed. In rev-vdW-DF2 its top was over 0.1 eV lower (about 14% of a typical barrier) in 24, and that much higher in 11. Only 10 of the lower ones were converged saddles that lead to the products, and those were at most 0.5 eV lower.", "As a test of the program alone, VASP made r²SCAN+rVV10 single points on the same structures for 1099 steps of smaller fragments without spin. Its barriers differed from our DFT code's by a mean 0.004 eV (0.6% of their mean size), and by at most 0.03."], "outcome": "The top is a saddle that was converged on DFT's forces, with a negative curvature along its mode. DFT relaxations from its two sides gave the structures before and after it. Those could stop at 0.05 eV/Å, so either may be a shelf and no true minimum. The saddle's mode hardly changes the reacting P–H distance, so it's mainly another motion, such as a turn, a slide or an approach to the slab.", "top_above_the_reactants_eV": {"rev-vdW-DF2": 0.29, "r²SCAN+rVV10": 0.26, "optB88-vdW": 0.35, "RPBE": 0.36, "range": "0.10 eV, 32% of their mean size (0.09 eV without RPBE)"}, "top_above_the_free_molecule_eV": {"rev-vdW-DF2": -1.62, "r²SCAN+rVV10": -1.94, "optB88-vdW": -1.53, "RPBE": -0.95, "range": "0.99 eV, 66% of their mean size (0.41 eV without RPBE)", "signs": "agree"}, "reaction_energy_eV": {"rev-vdW-DF2": -0.77, "r²SCAN+rVV10": -0.91, "optB88-vdW": -0.67, "RPBE": -0.65, "range": "0.26 eV, 35% of their mean size (0.24 eV without RPBE)", "signs": "agree"}, "rates": {"about": "By transition-state theory, at kT/h over the highest in free energy of the top and the two sides, with no tunnelling, diffusion or count of equivalent paths. Where two fragments meet, a constant is per site, and is to be multiplied by both coverages. The adsorbate's atoms vibrate harmonically on a rigid slab, with imaginary modes and those under 50 cm⁻¹ raised to that, which understates the entropy of what is loosely bound.", "°C": [200, 300, 400], "forward": {"rev-vdW-DF2_zero_point_change_to_the_top_eV": -0.05, "rev-vdW-DF2_prefactor_over_the_top_at_300_°C_per_s": "5.6e+11", "log10_rate_constant_per_s": {"rev-vdW-DF2": [9.2, 9.7, 10.0], "r²SCAN+rVV10": [9.5, 9.9, 10.2], "optB88-vdW": [8.6, 9.1, 9.5], "RPBE": [8.4, 9.0, 9.4], "range": [1.1, 0.9, 0.8], "range_without_RPBE": [0.9, 0.8, 0.7]}}, "backward": {"rev-vdW-DF2_zero_point_change_to_the_top_eV": 0.01, "rev-vdW-DF2_prefactor_over_the_top_at_300_°C_per_s": "6.4e+12", "log10_rate_constant_per_s": {"rev-vdW-DF2": [1.5, 3.5, 4.9], "r²SCAN+rVV10": [0.2, 2.4, 3.9], "optB88-vdW": [1.9, 3.8, 5.1], "RPBE": [1.9, 3.8, 5.1], "range": [1.7, 1.4, 1.2], "range_without_RPBE": [1.7, 1.4, 1.2]}}, "from_the_gas": {"about": "Of an ideal gas that is trapped at every collision, and then either leaves or takes this step, on 15 sites a nm².", "collisions_per_site_and_s_at_10_Pa": [14000.0, 13000.0, 12000.0], "log10_chance_per_collision": {"rev-vdW-DF2": [0.0, 0.0, 0.0], "r²SCAN+rVV10": [0.0, 0.0, 0.0], "optB88-vdW": [0.0, 0.0, 0.0], "RPBE": [0.0, 0.0, 0.0], "range": [0.0, 0.0, 0.0], "range_without_RPBE": [0.0, 0.0, 0.0]}}}, "in_rev-vdW-DF2": {"apart": {"PH3*": "P to 1 Ir", "H*": "H to 1 Ir", "PH2*": "P to 2 Ir"}, "along_the_path": {"before": {"eV_against_the_top_on_the_structures_mesh": -0.27, "parting_P1–H2_Å": 1.42, "bonded": "P to 1 Ir"}, "top": {"eV_against_the_top_on_the_structures_mesh": 0.0, "parting_P1–H2_Å": 1.47, "bonded": "P to 2 Ir"}, "after": {"eV_against_the_top_on_the_structures_mesh": -0.95, "parting_P1–H2_Å": 2.93, "bonded": "P to 2 Ir; H to 2 Ir"}}, "at_the_top": {"bonds_to_the_slab_Å": {"P1–Ir(s)": [2.24, 2.79]}, "own_bonds_Å": {"P1–H2": 1.47, "P1–H3": 1.42, "P1–H4": 1.42}, "bader_charge_e": 0.31, "bader_charges_e": {"P1": 1.53, "H2": -0.36, "H3": -0.43, "H4": -0.43}, "work_function_eV": {"clean": 5.75, "with_it": 4.96}, "d_band_centre_of_the_bonded_atoms_when_clean_eV": -2.13, "largest_move_of_a_slab_atom_Å": 0.12, "wavenumbers_cm-1": "175i 90 262 303 424 554 947 956 1028 1916 2305 2321", "structure_Å": "P1 0.00 0.00 2.14; H2 -0.75 1.27 2.14; H3 -0.86 -0.73 3.02; H4 1.04 0.39 3.03; Ir(s) 0.49 -0.83 0.12; Ir(s) -0.91 1.59 0.04"}}, "notes": ["No barrier was sought between the gas and its adsorbed state."], "run_times": ["a search for a fragment's poses with the learned potential PET-MAD (100 atoms): 182 s on 16 vCPUs (AMD EPYC).", "a search for a step's saddles with the learned potential PET-MAD (100 atoms): 1,232 s on 16 vCPUs (AMD EPYC).", "rev-vdW-DF2 search for a saddle and its ends in our DFT code, with the learned potential PET-MAD choosing the steps (100 atoms): 773 s on 16 vCPUs (AMD EPYC).", "rev-vdW-DF2 relaxation of a slab in our DFT code (96 atoms): 58 s on 16 vCPUs (AMD EPYC).", "rev-vdW-DF2 single point on a slab in our DFT code, with a search for lower electronic states, 3 runs (96 to 100 atoms): 30 to 709 s each on 16 vCPUs (AMD EPYC).", "r²SCAN+rVV10 single point on a slab in our DFT code, with a search for lower electronic states, 2 runs (96 to 100 atoms): 206 to 411 s each on 16 vCPUs (AMD EPYC, Intel Xeon).", "optB88-vdW single point on a slab in our DFT code, with a search for lower electronic states, 2 runs (96 to 100 atoms): 52 to 102 s each on 16 vCPUs (AMD EPYC).", "RPBE single point on a slab in our DFT code, with a search for lower electronic states, 2 runs (96 to 100 atoms): 39 to 103 s each on 16 vCPUs (AMD EPYC).", "searches for saddles and their ends with a learned potential, and not DFT (100 atoms): 15 s on one shared H100.", "rev-vdW-DF2 force constants of an adsorbate by finite differences in our DFT code (100 atoms): 776 s on 16 vCPUs (AMD EPYC)."]}